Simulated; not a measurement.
{"formula": "Ba2CuOsO6", "space_group": "I4/mmm", "property": "magnetic moments under pressure", "method": {"name": "r²SCAN, from cells of slightly less and more volume with the shape and atoms relaxed, at 0 K", "program": "dft", "known_error": "In our tests of r²SCAN on three strongly magnetic metals, the net moment's fall with pressure was within 12% of the measured one in two of them, but three times too small in YFe₂, and in 29 crystals whose d ln m/d ln V was 1 or more, another meta-GGA found no magnetic order in half, and typically differed by a factor of two in the rest."}, "notes": ["The values leave out spin–orbit coupling.", "The remaining notes are on the crystal's structure and ground state.", "r²SCAN binds monovalent Cu in oxides too weakly against divalent Cu and the metal, by about 0.1 eV for each Cu atom in our test against measurement. So it makes Cu₂O unstable against CuO and Cu, though the real one is stable.", "Without a U, r²SCAN can turn an insulating oxide or halide with moments into a metal.", "The magnetic orders were compared without spin–orbit coupling, which is strong on Os, and can change which is lowest.", "r²SCAN can give a metal moments that are too large, or that the real one lacks, and can choose the wrong order."], "caution": "Some of these results are doubtful; see the notes after them.", "values": {"log_moment_slope_with_log_volume": null, "hydrostatic_bulk_modulus_GPa": 119}, "structure": {"cell": {"a": 5.57, "c": 8.592}, "sites": [["Ba", "4d", 0, 0.5, 0.25], ["Cu", "2a", 0, 0, 0], ["Os", "2b", 0, 0, 0.5], ["O", "4e", 0, 0, 0.2785], ["O", "8h", 0.2548, 0.2548, 0]], "relaxed_in": "r²SCAN", "starting_structure": "a calculated one from the Materials Project"}, "ground_state": {"method": "r²SCAN", "program": "dft", "energy_above_hull_meV_per_atom": 16, "magnetic_order": "ferromagnetic"}, "notes_on_the_results": {"notes": ["With 2% less and more volume (steps of 0.02 in ln V), and the shape and atoms relaxed, in the same magnetic order, the pressure changes by +2.54 and −2.21 GPa, which is a bulk modulus of 119 GPa. Each 1% of volume changes a by 0.19% and c by 0.62%.", "The integral of the spin density's size, which is 0.27 μB per atom, changes by +0.83% when squeezed and by −2.16% when stretched. Those make no single slope, as where the spin state changes. The squeezed side alone gives a d ln m/d ln V of −0.41 and the stretched side −1.08, and neither counts as a result.", "The remaining notes are on the crystal's structure and ground state.", "The crystal's relaxation began in space group I4/m with 10 atoms in the primitive cell, and ended within 0.03 Å of the higher symmetry of space group I4/mmm."]}, "run_times": {"this_property": ["r²SCAN relaxation in a fixed cell, 7 runs (10 atoms, 9×9×9 k-mesh, spin-polarised): from 24 s (3 steps) to 41 s (4 steps) on 16 vCPUs (AMD EPYC), summing to 3.4 min."]}}